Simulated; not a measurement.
{"material": "amorphous Zr₀.₆Ta₀.₄O₂.₂ on GaP", "family": "amorphous insulators on silicon, germanium and other cubic channels", "design": {"channel": "GaP", "host": "Zr", "guest": "Ta", "share": 0.4, "nitrogen": 0}, "what": "one periodic stack of amorphous Zr₀.₆Ta₀.₄O₂.₂ and GaP(001), with two interfaces", "formula": "Ga48Ta14Zr21O89P40", "method": "A stack is periodic, with two abrupt interfaces on GaP(001), and has no native oxide, interlayer, hydrogen or fixed charge. Both of the channel's faces end in Ga. The insulator has just enough extra anions to take the electrons of the faces' cut bonds. The insulator was melted and quenched between the faces by the learned potential PET-MAD, with every mass set to 25 u, under restraints that keep the channel whole, its back bonds free of anions, the anions apart and the film unpolarised. Then r²SCAN relaxed it for up to about eight steps at one k-point, with the channel's inner planes held, and lined up the two sides by the potentials at their atoms. The insulator's edges are medians over 6 cells of the glass alone, which PET-MAD quenched and r²SCAN relaxed. They are from PBE0 with 1/ε∞ of exact exchange, in one snapshot of PET-MAD's zero-point and 300 K vibrations. The channel's edges are HSE06's at r²SCAN's lattice, with the valence edge raised as spin–orbit coupling raises r²SCAN's. The code is our DFT code, but for the channel's lattice and spin–orbit shift and the glass's ε∞, which are VASP's.", "check_against_measurements": {"summary": "This method failed its check, against internal photoemission from one group on 12 channels and photoemission from seven groups on silicon. Between channels, a change in the insulator's conduction edge over the channel's valence edge was 0.68 eV off (root mean square), where 0.5 was allowed and predicting no change gives 0.70. A change of insulator was 0.69 eV off for electrons, against 0.64, and 0.87 for holes, against 0.92. Without silica, both were about twice as far off as predicting no change. Against internal photoemission, the conduction edges of insulators other than silica lay 0.5 eV too low on silicon, on average, and 0.5 eV too high on germanium. Barriers for holes were 0.7 eV too high on average, and Al₂O₃'s and HfO₂'s on silicon 0.9 to 2.3 eV too high. Nine of the alloy channels weren't compared, SiGe among them. The channel's gap, which the barrier for electrons subtracts, is unchecked, as are the density, the permittivity and the bonds.", "properties": {}}, "caveats": ["The potential feels no long-range field, and it sets where the ions near the interface end up, and so the interface's dipole. Melting eight pairs again in r²SCAN moved their mean barriers by up to 0.7 eV, and the standard errors leave that out.", "A stack has a gap if r²SCAN gives it over 0.3 eV at its one k-point. The others are averaged in, and the mean is unsound if they are the majority.", "By our own rule, a cell is partly crystallised if its cations' strongest Bragg peak is over half a perfect crystal's. Glassy ones have 0.15 to 0.4 of it, and some lie between.", "The hybrid's gaps of these glasses can miss those of real films by about 2 eV either way. Silica's is 9.9 eV against a measured 8.9 (Afanas'ev and Stesmans, 2000)."], "this_stack": {"electron_barrier_ev": 1.143, "hole_barrier_ev": 2.108, "r2scan_gap_at_one_k_point_ev": 2.299}, "mean_of_all_stacks": {"electron_barrier_ev": 0.908, "hole_barrier_ev": 2.342, "percent_with_a_gap": 100.0}, "partly_crystallised": false, "strongest_bragg_peak_of_the_cations": 0.206, "mean_atom_of_the_channel_faces": {"bonds_to_insulator_anions": 2.0, "bonds_to_insulator_cations": 0.0, "bonds_along_the_face": 0.0, "share_with_under_four_bonds": 0.062}, "largest_force_left_ev_angstrom": 0.061, "quench_ps": 13.8, "structure_from_learned_potential": {"lattice_angstrom": [[10.9, 0.0, 0.0], [0.0, 10.9, 0.0], [0.0, 0.0, 30.533]], "sites_fractional": [["Ga", 0.0002, 0.0148, 0.4508], ["Ga", 0.2781, 0.2687, 0.4514], ["Ga", 0.026, 0.5151, 0.451], ["Ga", 0.2131, 0.7275, 0.4353], ["Ga", 0.5001, 0.0083, 0.4531], ["Ga", 0.7177, 0.214, 0.4451], ["Ga", 0.4944, 0.4885, 0.4502], ["Ga", 0.7692, 0.7671, 0.4473], ["P", 0.1309, 0.3719, 0.4058], ["P", 0.3786, 0.1269, 0.404], ["P", 0.1184, 0.8856, 0.3994], ["P", 0.3797, 0.6246, 0.4044], ["P", 0.6223, 0.3723, 0.4038], ["P", 0.868, 0.121, 0.4005], ["P", 0.619, 0.8735, 0.4062], ["P", 0.8782, 0.6219, 0.4056], ["Ga", 0.9991, 0.2501, 0.3593], ["Ga", 0.2532, 0.0035, 0.3573], ["Ga", 0.9971, 0.7499, 0.3571], ["Ga", 0.2503, 0.4966, 0.3585], ["Ga", 0.4991, 0.2501, 0.3572], ["Ga", 0.7456, 0.9958, 0.3576], ["Ga", 0.5009, 0.7504, 0.3583], ["Ga", 0.7507, 0.4994, 0.3591], ["P", 0.125, 0.125, 0.3124], ["P", 0.375, 0.375, 0.3124], ["P", 0.125, 0.625, 0.3124], ["P", 0.375, 0.875, 0.3124], ["P", 0.625, 0.125, 0.3124], ["P", 0.875, 0.375, 0.3124], ["P", 0.625, 0.625, 0.3124], ["P", 0.875, 0.875, 0.3124], ["Ga", 0.0, 0.0, 0.2677], ["Ga", 0.25, 0.25, 0.2677], ["Ga", 0.0, 0.5, 0.2677], ["Ga", 0.25, 0.75, 0.2677], ["Ga", 0.5, 0.0, 0.2677], ["Ga", 0.75, 0.25, 0.2677], ["Ga", 0.5, 0.5, 0.2677], ["Ga", 0.75, 0.75, 0.2677], ["P", 0.125, 0.375, 0.2231], ["P", 0.375, 0.125, 0.2231], ["P", 0.125, 0.875, 0.2231], ["P", 0.375, 0.625, 0.2231], ["P", 0.625, 0.375, 0.2231], ["P", 0.875, 0.125, 0.2231], ["P", 0.625, 0.875, 0.2231], ["P", 0.875, 0.625, 0.2231], ["Ga", 0.0, 0.25, 0.1785], ["Ga", 0.25, 0.0, 0.1785], ["Ga", 0.0, 0.75, 0.1785], ["Ga", 0.25, 0.5, 0.1785], ["Ga", 0.5, 0.25, 0.1785], ["Ga", 0.75, 0.0, 0.1785], ["Ga", 0.5, 0.75, 0.1785], ["Ga", 0.75, 0.5, 0.1785], ["P", 0.125, 0.125, 0.1339], ["P", 0.375, 0.375, 0.1339], ["P", 0.125, 0.625, 0.1339], ["P", 0.375, 0.875, 0.1339], ["P", 0.625, 0.125, 0.1339], ["P", 0.875, 0.375, 0.1339], ["P", 0.625, 0.625, 0.1339], ["P", 0.875, 0.875, 0.1339], ["Ga", 0.0083, 0.9988, 0.0879], ["Ga", 0.2494, 0.249, 0.0885], ["Ga", 0.0042, 0.4967, 0.0915], ["Ga", 0.2544, 0.7539, 0.0853], ["Ga", 0.5037, 0.9966, 0.09], ["Ga", 0.7502, 0.2455, 0.0879], ["Ga", 0.4957, 0.4988, 0.0864], ["Ga", 0.7535, 0.7476, 0.0916], ["P", 0.1289, 0.3848, 0.0425], ["P", 0.373, 0.115, 0.0482], ["P", 0.1343, 0.8838, 0.0395], ["P", 0.3818, 0.6317, 0.035], ["P", 0.6185, 0.3657, 0.0435], ["P", 0.8814, 0.1187, 0.042], ["P", 0.6366, 0.8745, 0.0464], ["P", 0.8801, 0.6208, 0.0501], ["Ga", 0.9824, 0.2713, 0.0026], ["Ga", 0.2735, 0.0059, 0.9904], ["Ga", 0.9928, 0.7547, 0.0055], ["Ga", 0.2116, 0.5497, 0.9945], ["Ga", 0.4855, 0.2382, 0.0013], ["Ga", 0.7827, 0.9656, 0.9983], ["Ga", 0.5607, 0.7244, 0.9981], ["Ga", 0.7528, 0.4966, 0.0079], ["Zr", 0.9658, 0.6693, 0.6058], ["O", 0.7969, 0.0434, 0.8237], ["O", 0.2071, 0.0115, 0.8788], ["O", 0.5647, 0.8871, 0.6869], ["Zr", 0.612, 0.9122, 0.624], ["O", 0.7611, 0.8864, 0.886], ["O", 0.6806, 0.6572, 0.7554], ["O", 0.5117, 0.1127, 0.9636], ["O", 0.9563, 0.012, 0.8915], ["O", 0.8701, 0.2284, 0.8845], ["O", 0.0301, 0.2838, 0.9428], ["Ta", 0.2476, 0.0258, 0.5213], ["O", 0.5628, 0.7402, 0.5959], ["O", 0.1243, 0.583, 0.8259], ["Zr", 0.5381, 0.975, 0.9251], ["O", 0.4595, 0.0891, 0.7583], ["Ta", 0.118, 0.5214, 0.6961], ["O", 0.2553, 0.1898, 0.5049], ["Zr", 0.1817, 0.4124, 0.5997], ["O", 0.1212, 0.4201, 0.7462], ["O", 0.3919, 0.9556, 0.4965], ["O", 0.5482, 0.4982, 0.5893], ["O", 0.5258, 0.2339, 0.5589], ["Ta", 0.2989, 0.8662, 0.878], ["O", 0.0715, 0.8679, 0.6498], ["Ta", 0.7834, 0.0741, 0.8884], ["O", 0.2184, 0.0067, 0.5801], ["O", 0.8773, 0.8957, 0.4686], ["O", 0.0469, 0.0322, 0.8126], ["O", 0.2234, 0.7241, 0.896], ["Zr", 0.4109, 0.6141, 0.6246], ["O", 0.0143, 0.1774, 0.4772], ["Ta", 0.7626, 0.2919, 0.727], ["O", 0.0539, 0.2866, 0.5708], ["O", 0.6616, 0.4185, 0.7414], ["Zr", 0.6881, 0.1422, 0.5496], ["O", 0.8182, 0.2683, 0.5746], ["O", 0.3116, 0.1306, 0.6608], ["O", 0.006, 0.7927, 0.7867], ["Zr", 0.0809, 0.1428, 0.8702], ["O", 0.0672, 0.372, 0.6542], ["O", 0.9689, 0.4266, 0.4978], ["O", 0.7999, 0.8917, 0.6353], ["Zr", 0.5972, 0.7334, 0.8171], ["O", 0.0652, 0.2609, 0.8177], ["O", 0.8252, 0.4616, 0.8179], ["Zr", 0.3718, 0.2127, 0.7204], ["O", 0.2994, 0.9114, 0.7087], ["O", 0.6307, 0.2816, 0.8208], ["O", 0.5452, 0.5358, 0.8143], ["Zr", 0.922, 0.8865, 0.8388], ["O", 0.7864, 0.784, 0.8096], ["Ta", 0.2264, 0.2985, 0.9428], ["O", 0.7351, 0.0498, 0.9481], ["O", 0.8732, 0.0671, 0.5346], ["Zr", 0.1718, 0.7173, 0.7847], ["O", 0.6071, 0.083, 0.8729], ["Zr", 0.4577, 0.888, 0.7379], ["O", 0.2531, 0.5108, 0.6546], ["Ta", 0.0418, 0.1464, 0.7649], ["O", 0.675, 0.6132, 0.9744], ["O", 0.8078, 0.5997, 0.587], ["O", 0.0747, 0.5534, 0.5811], ["O", 0.3534, 0.9262, 0.9432], ["Zr", 0.4451, 0.4017, 0.546], ["O", 0.6806, 0.9446, 0.5549], ["Zr", 0.2645, 0.9329, 0.6435], ["O", 0.4719, 0.8535, 0.8709], ["O", 0.8657, 0.8189, 0.7124], ["O", 0.1973, 0.6537, 0.7254], ["O", 0.7138, 0.4046, 0.9004], ["Zr", 0.6536, 0.6251, 0.5561], ["O", 0.6784, 0.6413, 0.8703], ["Ta", 0.8464, 0.7079, 0.7565], ["O", 0.6205, 0.1038, 0.4791], ["O", 0.0104, 0.4401, 0.8758], ["O", 0.5594, 0.5278, 0.505], ["O", 0.6337, 0.1049, 0.6146], ["O", 0.6052, 0.8158, 0.9487], ["O", 0.8922, 0.5662, 0.9299], ["O", 0.45, 0.7135, 0.7682], ["O", 0.7378, 0.7431, 0.5076], ["Ta", 0.4541, 0.1727, 0.6213], ["O", 0.3851, 0.3811, 0.4783], ["Ta", 0.9319, 0.9423, 0.6708], ["O", 0.1944, 0.1423, 0.9693], ["O", 0.9647, 0.0412, 0.7246], ["Ta", 0.6713, 0.4373, 0.8402], ["O", 0.9468, 0.5689, 0.7537], ["O", 0.4878, 0.5893, 0.6818], ["O", 0.3772, 0.3323, 0.9693], ["Zr", 0.9323, 0.2646, 0.6263], ["O", 0.1945, 0.1662, 0.743], ["O", 0.8498, 0.3735, 0.9804], ["O", 0.9182, 0.2849, 0.7555], ["O", 0.5808, 0.9101, 0.7927], ["Ta", 0.8371, 0.8989, 0.531], ["Ta", 0.8841, 0.3899, 0.9166], ["O", 0.195, 0.4769, 0.9392], ["O", 0.096, 0.6607, 0.9713], ["Zr", 0.0743, 0.6103, 0.901], ["Zr", 0.769, 0.7224, 0.92], ["O", 0.6993, 0.1417, 0.7427], ["O", 0.9507, 0.8186, 0.564], ["O", 0.338, 0.2962, 0.5956], ["O", 0.5078, 0.2464, 0.6724], ["O", 0.3188, 0.5192, 0.5701], ["O", 0.9513, 0.0951, 0.6411], ["O", 0.8676, 0.8316, 0.9743], ["O", 0.1276, 0.6345, 0.4712], ["O", 0.3189, 0.7682, 0.627], ["O", 0.4009, 0.3822, 0.7419], ["O", 0.9924, 0.612, 0.6681], ["Zr", 0.6197, 0.0924, 0.8007], ["Zr", 0.5085, 0.5319, 0.742], ["O", 0.7992, 0.3112, 0.669], ["O", 0.2345, 0.2542, 0.8858], ["O", 0.9579, 0.7461, 0.8821], ["O", 0.1152, 0.9576, 0.4935], ["Zr", 0.0124, 0.4398, 0.8014], ["Ta", 0.9393, 0.2717, 0.5198], ["O", 0.2703, 0.8413, 0.8166], ["O", 0.769, 0.2715, 0.4984], ["O", 0.4382, 0.9922, 0.615]]}, "structure_after_r2scan": {"lattice_angstrom": [[10.9, 0.0, 0.0], [0.0, 10.9, 0.0], [0.0, 0.0, 30.533]], "sites_fractional": [["Ga", 0.999, 0.0183, 0.4499], ["Ga", 0.2803, 0.2717, 0.4505], ["Ga", 0.0261, 0.5177, 0.4498], ["Ga", 0.2143, 0.7317, 0.4357], ["Ga", 0.5021, 0.0094, 0.4523], ["Ga", 0.7168, 0.2185, 0.4448], ["Ga", 0.4958, 0.4939, 0.4495], ["Ga", 0.7704, 0.769, 0.4464], ["P", 0.1317, 0.3734, 0.4054], ["P", 0.3797, 0.1284, 0.4034], ["P", 0.1184, 0.8876, 0.3988], ["P", 0.3793, 0.6276, 0.4039], ["P", 0.6222, 0.3753, 0.4033], ["P", 0.8668, 0.1245, 0.4004], ["P", 0.6201, 0.8747, 0.4056], ["P", 0.8782, 0.6233, 0.4049], ["Ga", 0.0001, 0.2513, 0.359], ["Ga", 0.254, 0.004, 0.357], ["Ga", 0.9981, 0.7504, 0.357], ["Ga", 0.2509, 0.4981, 0.3584], ["Ga", 0.5001, 0.2513, 0.357], ["Ga", 0.7462, 0.9968, 0.3575], ["Ga", 0.5013, 0.7515, 0.3579], ["Ga", 0.7514, 0.5001, 0.3586], ["P", 0.125, 0.125, 0.3124], ["P", 0.375, 0.375, 0.3124], ["P", 0.125, 0.625, 0.3124], ["P", 0.375, 0.875, 0.3124], ["P", 0.625, 0.125, 0.3124], ["P", 0.875, 0.375, 0.3124], ["P", 0.625, 0.625, 0.3124], ["P", 0.875, 0.875, 0.3124], ["Ga", 0.0, 0.0, 0.2677], ["Ga", 0.25, 0.25, 0.2677], ["Ga", 0.0, 0.5, 0.2677], ["Ga", 0.25, 0.75, 0.2677], ["Ga", 0.5, 0.0, 0.2677], ["Ga", 0.75, 0.25, 0.2677], ["Ga", 0.5, 0.5, 0.2677], ["Ga", 0.75, 0.75, 0.2677], ["P", 0.125, 0.375, 0.2231], ["P", 0.375, 0.125, 0.2231], ["P", 0.125, 0.875, 0.2231], ["P", 0.375, 0.625, 0.2231], ["P", 0.625, 0.375, 0.2231], ["P", 0.875, 0.125, 0.2231], ["P", 0.625, 0.875, 0.2231], ["P", 0.875, 0.625, 0.2231], ["Ga", 0.0, 0.25, 0.1785], ["Ga", 0.25, 0.0, 0.1785], ["Ga", 0.0, 0.75, 0.1785], ["Ga", 0.25, 0.5, 0.1785], ["Ga", 0.5, 0.25, 0.1785], ["Ga", 0.75, 0.0, 0.1785], ["Ga", 0.5, 0.75, 0.1785], ["Ga", 0.75, 0.5, 0.1785], ["P", 0.125, 0.125, 0.1339], ["P", 0.375, 0.375, 0.1339], ["P", 0.125, 0.625, 0.1339], ["P", 0.375, 0.875, 0.1339], ["P", 0.625, 0.125, 0.1339], ["P", 0.875, 0.375, 0.1339], ["P", 0.625, 0.625, 0.1339], ["P", 0.875, 0.875, 0.1339], ["Ga", 0.0056, 0.0003, 0.0878], ["Ga", 0.2473, 0.2508, 0.0883], ["Ga", 0.002, 0.4981, 0.0909], ["Ga", 0.2524, 0.7539, 0.0852], ["Ga", 0.5022, 0.9977, 0.09], ["Ga", 0.7485, 0.2466, 0.0875], ["Ga", 0.4939, 0.4992, 0.0862], ["Ga", 0.7511, 0.7493, 0.0914], ["P", 0.124, 0.3838, 0.0412], ["P", 0.37, 0.1154, 0.048], ["P", 0.1296, 0.8836, 0.0392], ["P", 0.3763, 0.6302, 0.0344], ["P", 0.6148, 0.3649, 0.0426], ["P", 0.8769, 0.118, 0.041], ["P", 0.6318, 0.8736, 0.0458], ["P", 0.8756, 0.6217, 0.0494], ["Ga", 0.9805, 0.2664, 0.9999], ["Ga", 0.2652, 0.0081, 0.991], ["Ga", 0.9859, 0.7561, 0.0043], ["Ga", 0.2036, 0.5493, 0.9934], ["Ga", 0.4791, 0.2392, 1.0], ["Ga", 0.7758, 0.9651, 0.9974], ["Ga", 0.5534, 0.7234, 0.9975], ["Ga", 0.7487, 0.4974, 0.0069], ["Zr", 0.9699, 0.6837, 0.6085], ["O", 0.7817, 0.0501, 0.8232], ["O", 0.1869, 0.0089, 0.879], ["O", 0.5574, 0.8979, 0.6856], ["Zr", 0.6033, 0.9224, 0.6228], ["O", 0.7485, 0.8886, 0.8847], ["O", 0.6717, 0.6643, 0.7536], ["O", 0.4999, 0.1128, 0.9622], ["O", 0.9419, 0.0172, 0.8907], ["O", 0.8545, 0.2326, 0.8835], ["O", 0.0217, 0.2792, 0.9392], ["Ta", 0.2491, 0.0248, 0.519], ["O", 0.5596, 0.7503, 0.5943], ["O", 0.1104, 0.5872, 0.8258], ["Zr", 0.5261, 0.9745, 0.9243], ["O", 0.4466, 0.0975, 0.7566], ["Ta", 0.1235, 0.5217, 0.6948], ["O", 0.2578, 0.1882, 0.503], ["Zr", 0.1815, 0.4248, 0.5967], ["O", 0.1086, 0.424, 0.7454], ["O", 0.3917, 0.9522, 0.4941], ["O", 0.5481, 0.5082, 0.5885], ["O", 0.5271, 0.244, 0.5572], ["Ta", 0.2843, 0.8675, 0.8785], ["O", 0.0598, 0.8566, 0.6471], ["Ta", 0.7696, 0.0779, 0.8881], ["O", 0.2133, 0.008, 0.5775], ["O", 0.8779, 0.8963, 0.467], ["O", 0.0328, 0.0385, 0.8119], ["O", 0.214, 0.7228, 0.8962], ["Zr", 0.4101, 0.6251, 0.6224], ["O", 0.016, 0.183, 0.4756], ["Ta", 0.7535, 0.2932, 0.7246], ["O", 0.0568, 0.2964, 0.5686], ["O", 0.6538, 0.4248, 0.7348], ["Zr", 0.6878, 0.1476, 0.5484], ["O", 0.825, 0.2625, 0.5747], ["O", 0.3051, 0.1401, 0.6581], ["O", 0.9932, 0.8022, 0.785], ["Zr", 0.0683, 0.1483, 0.8705], ["O", 0.0747, 0.3737, 0.6521], ["O", 0.9658, 0.4309, 0.4965], ["O", 0.7928, 0.927, 0.6358], ["Zr", 0.5867, 0.7404, 0.8148], ["O", 0.0565, 0.2656, 0.8173], ["O", 0.8102, 0.4596, 0.8177], ["Zr", 0.36, 0.2198, 0.7181], ["O", 0.2902, 0.9208, 0.7058], ["O", 0.6109, 0.2908, 0.8205], ["O", 0.5347, 0.543, 0.8112], ["Zr", 0.909, 0.8916, 0.8385], ["O", 0.7739, 0.7939, 0.8072], ["Ta", 0.2198, 0.2989, 0.9425], ["O", 0.7239, 0.0493, 0.9477], ["O", 0.872, 0.0717, 0.5303], ["Zr", 0.1566, 0.7205, 0.7843], ["O", 0.5935, 0.0868, 0.8728], ["Zr", 0.4476, 0.8972, 0.7359], ["O", 0.2569, 0.5182, 0.652], ["Ta", 0.0305, 0.1529, 0.7647], ["O", 0.6682, 0.6135, 0.9736], ["O", 0.8068, 0.6209, 0.5902], ["O", 0.0735, 0.5675, 0.581], ["O", 0.3406, 0.9279, 0.9427], ["Zr", 0.4469, 0.4109, 0.5442], ["O", 0.68, 0.9516, 0.5539], ["Zr", 0.255, 0.9411, 0.6406], ["O", 0.4574, 0.8597, 0.8701], ["O", 0.8647, 0.8149, 0.7069], ["O", 0.1963, 0.6548, 0.7259], ["O", 0.7013, 0.4095, 0.9007], ["Zr", 0.6556, 0.6342, 0.5563], ["O", 0.6668, 0.6443, 0.8685], ["Ta", 0.8369, 0.7162, 0.7547], ["O", 0.6205, 0.1075, 0.4785], ["O", 0.9985, 0.4422, 0.8751], ["O", 0.5606, 0.5349, 0.5042], ["O", 0.6264, 0.1135, 0.6128], ["O", 0.5952, 0.8154, 0.9479], ["O", 0.8811, 0.5692, 0.9292], ["O", 0.4438, 0.7227, 0.7655], ["O", 0.7369, 0.748, 0.5067], ["Ta", 0.4507, 0.1825, 0.6197], ["O", 0.3865, 0.3854, 0.4772], ["Ta", 0.9307, 0.9504, 0.6698], ["O", 0.1843, 0.1471, 0.9721], ["O", 0.9488, 0.0495, 0.7238], ["Ta", 0.6567, 0.4452, 0.8405], ["O", 0.9328, 0.5765, 0.7568], ["O", 0.4862, 0.6051, 0.6797], ["O", 0.3717, 0.3341, 0.9678], ["Zr", 0.9451, 0.26, 0.6256], ["O", 0.1822, 0.1704, 0.7414], ["O", 0.8464, 0.3733, 0.9792], ["O", 0.9051, 0.2905, 0.7559], ["O", 0.5663, 0.9183, 0.7918], ["Ta", 0.8357, 0.9032, 0.5294], ["Ta", 0.8713, 0.3922, 0.9158], ["O", 0.1838, 0.4753, 0.938], ["O", 0.0878, 0.6604, 0.9703], ["Zr", 0.0625, 0.6121, 0.9003], ["Zr", 0.7584, 0.7243, 0.9192], ["O", 0.686, 0.1485, 0.7433], ["O", 0.9477, 0.8276, 0.5641], ["O", 0.3379, 0.3069, 0.5932], ["O", 0.5026, 0.2524, 0.6715], ["O", 0.3193, 0.5297, 0.5674], ["O", 0.9911, 0.0945, 0.6398], ["O", 0.8594, 0.831, 0.9727], ["O", 0.128, 0.6357, 0.4702], ["O", 0.3147, 0.7786, 0.6245], ["O", 0.3876, 0.3936, 0.7365], ["O", 0.9936, 0.6057, 0.6693], ["Zr", 0.6046, 0.1001, 0.801], ["Zr", 0.5018, 0.5399, 0.7391], ["O", 0.8045, 0.2909, 0.6674], ["O", 0.2281, 0.2495, 0.886], ["O", 0.9468, 0.7487, 0.8803], ["O", 0.1163, 0.9596, 0.4909], ["Zr", 0.9989, 0.4435, 0.8014], ["Ta", 0.9395, 0.2753, 0.5183], ["O", 0.2552, 0.8407, 0.8169], ["O", 0.7676, 0.2782, 0.4982], ["O", 0.4318, 0.0018, 0.6127]]}, "definitions": "The barrier for holes is the channel's valence edge less the insulator's, and that for electrons is the insulator's conduction edge less the channel's. By our own rule, the glass's valence edge passes over one filled level for every 20 anions, which in oxides usually puts it 0.2 to 0.7 eV under the highest, and with nitrogen can put it further. Its conduction edge passes over up to as many empty levels that are spread over fewer than ten atoms.", "run_times": ["r²SCAN and HSE06 on the channel's crystal in our DFT code (8 atoms): 15 s on 16 vCPUs (AMD EPYC).", "melt, quench and vibrations of the glass with PET-MAD, 6 runs (96 atoms): 2,016 to 2,925 s each on 4 vCPUs (AMD EPYC).", "r²SCAN relaxation of the glass in our DFT code, 6 runs (96 atoms): 234 to 653 s each on 16 vCPUs (AMD EPYC, Intel Xeon).", "levels of the glass in our DFT code, once with HSE06 and twice with dielectric-dependent PBE0, 6 runs (96 atoms): 194 to 673 s each on 16 vCPUs (AMD EPYC, Intel Xeon).", "melt and quench of the insulator on the channel with PET-MAD, 10 runs (212 atoms): 837 to 1,239 s each on 16 vCPUs (AMD EPYC).", "r²SCAN relaxation of the stack in our DFT code, 10 runs (212 atoms): 173 to 340 s each on 16 vCPUs (AMD EPYC, Intel Xeon)."]}